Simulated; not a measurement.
{"formula": "MgMn5Cr(PO4)6", "space_group": "P1", "property": "Bader charges", "method": {"name": "r²SCAN+U (U = 1.7 eV on Mn and 1 eV on Cr), with Bader's analysis of the density", "program": "our DFT code", "known_error": "In our tests on over 100 crystals, our DFT code's and VASP's mean charges of an element differed by 0.01 e in the median, and by about 0.3 e at most, in perchlorates, where our DFT code's match a calculation with all the electrons."}, "notes": ["Sites are numbered by element in the order of the structure's list, and are given only where an element's atoms differ by 0.05 e or more.", "A Bader charge is not an oxidation state: in a salt it's usually smaller, and in an alloy it also counts how the atoms share the space.", "Our own script averages the atoms' charges, and gives any maximum of the density on a bond between two like atoms of a non-metal or metalloid to those atoms.", "The remaining notes are on the crystal's structure and ground state.", "In our tests on oxides, the gap in r²SCAN with a U missed measured ones by 0.5 eV on average, and was about as often too wide as too narrow.", "r²SCAN+U can choose the wrong magnetic order, or give one to a crystal that really has none."], "caution": "The crystal's structure or ground state is in some doubt; see the notes after the results.", "values": {"mean_charges_e": {"Mg": 1.78, "Mn": 1.82, "Cr": 2.0, "P": 3.89, "O": -1.51}, "charges_of_unlike_sites_e": {"Mn1": 1.96, "Mn2": 1.93, "Mn3": 1.96, "Mn4": 1.62, "Mn5": 1.61, "O1": -1.5, "O2": -1.45, "O3": -1.49, "O4": -1.46, "O5": -1.49, "O6": -1.5, "O7": -1.55, "O8": -1.53, "O9": -1.53, "O10": -1.49, "O11": -1.51, "O12": -1.46, "O13": -1.55, "O14": -1.54, "O15": -1.48, "O16": -1.5, "O17": -1.5, "O18": -1.45, "O19": -1.54, "O20": -1.51, "O21": -1.55, "O22": -1.54, "O23": -1.47, "O24": -1.6}, "mean_basin_volumes_Å3": {"Mg": 4.9, "Mn": 9.8, "Cr": 7.8, "P": 2.8, "O": 14.9}}, "structure": {"cell": {"a": 8.458, "b": 8.223, "c": 8.552, "alpha": 92.51, "beta": 116.14, "gamma": 119.51}, "sites": [["Mg", "1a", 0.0087, 0.0095, 0.017], ["Mn", "1a", 0.1813, 0.4776, 0.2757], ["Mn", "1a", 0.5664, 0.7781, 0.9592], ["Mn", "1a", 0.6131, 0.2894, 0.4896], ["Mn", "1a", 0.8368, 0.0924, 0.5772], ["Mn", "1a", 0.8388, 0.5906, 0.1726], ["Cr", "1a", 0.1809, 0.9841, 0.7724], ["P", "1a", 0.0879, 0.5739, 0.575], ["P", "1a", 0.1222, 0.1045, 0.4013], ["P", "1a", 0.3672, 0.8827, 0.1583], ["P", "1a", 0.4094, 0.3841, 0.0928], ["P", "1a", 0.6876, 0.6807, 0.6811], ["P", "1a", 0.6865, 0.1692, 0.8758], ["O", "1a", 0.0522, 0.0438, 0.5402], ["O", "1a", 0.0909, 0.59, 0.3933], ["O", "1a", 0.0505, 0.7274, 0.6167], ["O", "1a", 0.0617, 0.2491, 0.3416], ["O", "1a", 0.2278, 0.673, 0.1532], ["O", "1a", 0.2806, 0.2482, 0.8944], ["O", "1a", 0.2209, 0.939, 0.0245], ["O", "1a", 0.232, 0.3312, 0.1367], ["O", "1a", 0.2851, 0.5968, 0.7251], ["O", "1a", 0.3592, 0.2004, 0.4866], ["O", "1a", 0.4485, 0.0614, 0.7989], ["O", "1a", 0.5239, 0.9089, 0.1021], ["O", "1a", 0.4989, 0.6556, 0.5169], ["O", "1a", 0.5773, 0.36, 0.2354], ["O", "1a", 0.5102, 0.0245, 0.3605], ["O", "1a", 0.5479, 0.6001, 0.1032], ["O", "1a", 0.6945, 0.6898, 0.8683], ["O", "1a", 0.7382, 0.5328, 0.6561], ["O", "1a", 0.7392, 0.1963, 0.7249], ["O", "1a", 0.7571, 0.0298, 0.9519], ["O", "1a", 0.8213, 0.3635, 0.0329], ["O", "1a", 0.8907, 0.9004, 0.7376], ["O", "1a", 0.8911, 0.3641, 0.5276], ["O", "1a", 0.9935, 0.9188, 0.23]], "relaxed_in": "r²SCAN+U (U = 1.7 eV on Mn and 1 eV on Cr)", "starting_structure": "a calculated one from the Materials Project"}, "ground_state": {"method": "r²SCAN+U", "program": "our DFT code", "energy_above_hull_meV_per_atom": 51, "magnetic_order": "ferrimagnetic", "kind_of_order_is_decided_in_this_method": false}, "notes_on_the_results": {"notes": ["The remaining notes are on the crystal's structure and ground state.", "The crystal's relaxation moved far from the starting structure.", "The magnetic order is undecided, since the lowest states are too close to rank with confidence."]}, "run_times": {"this_property": ["Our DFT code, r²SCAN+U single point with Bader charges (37 atoms, 144 k-points, spin-polarised): 5.8 min on 16 vCPUs (AMD EPYC)."]}}